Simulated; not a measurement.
{"formula": "SrSiO3", "space_group": "C2/c", "property": "refractive index and optical absorption", "method": {"name": "r²SCAN by independent particles, moved to HSE06's gap, without excitons, local fields, phonons or spin–orbit coupling", "program": "dft", "known_error": "In our tests on 54 crystals with direct gaps over 1.2 eV, it missed the refractive index measured below the gap by 3% on average, while Abbe numbers were about a quarter too high, and absorption near the edge was often only half the measured."}, "notes": ["The onsets share the error of HSE06's gap. In our tests on 19 crystals other than halides to which it gave over 6 eV, HSE06 missed the measured gap, mostly an edge of absorption, by 0.65 eV on average, and was usually too narrow.", "The remaining notes are on the crystal's structure and ground state.", "The gap in r²SCAN is typically 20 to 30% too narrow, by our tests."], "structure": {"cell": {"a": 12.347, "b": 7.153, "c": 10.89, "beta": 111.61}, "sites": [["Sr", "4c", 0.25, 0.25, 0], ["Sr", "8f", 0.0868, 0.2404, 0.4991], ["Si", "4e", 0, 0.8315, 0.25], ["Si", "8f", 0.1239, 0.4579, 0.2462], ["O", "4e", 0, 0.3686, 0.25], ["O", "8f", 0.0472, 0.0655, 0.8893], ["O", "8f", 0.1067, 0.3105, 0.7482], ["O", "8f", 0.127, 0.4079, 0.1049], ["O", "8f", 0.2224, 0.4058, 0.3846]], "relaxed_in": "r²SCAN", "starting_structure": "a measured one from the Crystallography Open Database"}, "values": {"refractive_index_at_long_wavelengths": 1.61, "electronic_permittivity": 2.59, "refractive_index_at_589_nm": 1.62, "refractive_index_at_589_nm_by_polarisation": {"at 3° from a": 1.61, "along b": 1.61, "nearly perpendicular to the ab plane": 1.64}, "birefringence_at_long_wavelengths": 0.027, "birefringence_at_589_nm": 0.028, "abbe_number": 70, "onset_of_direct_absorption_at_1_per_μm_eV": 7.1, "onset_above_band_gap_eV": 0.68, "onset_of_direct_absorption_at_10_per_μm_eV": 7.97, "direct_absorption_at_589_nm_per_μm": 0, "efficiency_of_an_ideal_solar_cell_0.5_μm_thick_by_direct_absorption_percent": 0.0}, "measured": ["Measured: refractive index 1.634 (at 656 nm, greatest principal value, immersion method).", "Measured: refractive index 1.599 (at 589 nm, in the basal plane).", "Measured: refractive index 1.599 (at 589 nm, least principal value, immersion method)."], "ground_state": {"method": "r²SCAN", "program": "dft", "energy_above_hull_meV_per_atom": 0, "magnetic_order": "none"}, "notes_on_the_results": {"notes": ["Every transition is moved up by 1.10 eV, which makes the least direct gap 6.48 eV, as in HSE06. The band gap in HSE06 is 6.42 eV, and without phonons nothing is absorbed between the two.", "The transition across r²SCAN's least direct gap, at Γ, is forbidden or nearly so: its Kane energy 2|p|²/m is under 0.01 eV. The first transition at that point whose mean Kane energy is 1 eV or more lies 0.63 eV higher.", "Direct absorption that is under 1 per μm, but can still matter in a thick piece, begins at the least direct gap of 6.48 eV.", "Some polarisation reaches 1 per μm at 6.88 eV, and at 7.11 eV all of them do, a spread of 0.23 eV.", "Up to 13 eV, the mean ε₂, smoothed, has a peak of 3.1 at 11.3 eV."]}, "run_times": {"this_property": ["HSE06 single point with band energies (30 atoms, 15 k-points, bands at 1 k-point): 52 s on 16 vCPUs (AMD EPYC).", "r²SCAN single point with independent-particle optics, 2 runs (30 atoms, 48 k-points): 14 s (1 k-point for the optics, 89 empty bands) and 4.3 min (124 empty bands) on 16 vCPUs.", "Together these used 87 vCPU-minutes."]}}